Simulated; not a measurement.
{"formula": "Ba2VBr6", "space_group": "P2_1/c", "property": "effective masses", "method": {"name": "r²SCAN+U+rVV10 without spin–orbit coupling or phonons, as the bare bands' conductivity masses, averaged over each edge's carriers at 300 K", "program": "The DFT code and BoltzTraP2 26.3.1"}, "notes": ["A carrier's mass is the harmonic mean over directions.", "The distance to the next band is the least at one k-point, among the states within 0.1 eV of the edge.", "The moments are held in their order, which a real crystal may have lost at 300 K. Another order, even of nearly the same energy, can halve or double a heavy mass.", "Values are capped at 50 mₑ. A heavier mass is only rough, and the interpolation's noise can make it far too light.", "These masses can depend strongly on the U, and with the same U two codes differed by a quarter in one of our tests. Real carriers in such a crystal may hop as small polarons, which are left out.", "Coordinates of k are in the reciprocal axes of the conventional cell.", "The remaining notes are on the crystal's structure and ground state.", "In our tests on five chlorides and bromides, the gap in r²SCAN with a U was up to 1.5 eV too narrow.", "r²SCAN+U+rVV10 can choose the wrong magnetic order, or give one to a crystal that really has none."], "caution": "Some of these results are doubtful; see the notes after them.", "structure": {"cell": {"a": 6.893, "b": 8.158, "c": 12.112, "beta": 123.51}, "sites": [["Ba", "4e", 0.287, 0.1028, 0.7434], ["V", "2a", 0, 0, 0], ["Br", "4e", 0.1664, 0.0161, 0.2545], ["Br", "4e", 0.2095, 0.7078, 0.0458], ["Br", "4e", 0.3656, 0.1691, 0.0443]], "relaxed_in": "r²SCAN+U+rVV10 (U = 1 eV on V)", "starting_structure": "a calculated one from the Alexandria database"}, "values": {"electron_mass_mₑ": 13, "electron_masses_by_direction_mₑ": {"along b": 5.0, "along a": 31, "normal to the ab plane": "over 50"}, "electron_density_of_states_mass_mₑ": 11, "effective_density_of_conduction_states_at_300_K_per_cm3": 8.7e+20, "conduction_bottom_at": "zone-boundary point k = (0.5, 0.5, −0.5)", "distance_to_the_next_conduction_band_of_its_spin_eV": 0.1, "hole_mass_mₑ": "over 50", "hole_masses_by_direction_mₑ": {"along b": 41, "along a": "over 50", "normal to the ab plane": "over 50"}, "hole_density_of_states_mass_mₑ": 21, "effective_density_of_valence_states_at_300_K_per_cm3": 2.5e+21, "valence_top_at": "zone-boundary point k = (0.5, 0.5, 0)", "distance_to_the_next_valence_band_of_its_spin_eV": 0.01}, "ground_state": {"method": "r²SCAN+U+rVV10", "program": "dft", "energy_above_hull_meV_per_atom": 6, "magnetic_order": "antiferromagnetic", "kind_of_order_is_decided_in_this_method": false}, "notes_on_the_results": {"notes": ["The conduction band comes within 0.02 eV of its bottom at the zone-boundary point k = (0.5, 0.5, 0) too.", "Electrons, whose edge lies at the zone-boundary point k = (0.5, 0.5, −0.5): 4.98 mₑ along b, 31.1 along a and 280 normal to the ab plane, with a harmonic mean of 12.7. Their band comes within 0.02 eV of that edge at the zone-boundary point k = (0.5, 0.5, 0), where the gap counts as direct. Their density-of-states mass, with all bands and valleys, is 10.6 mₑ. At the edge's own wavevector, the next band of its spin lies 0.19 eV higher. Among the states within 0.1 eV of the edge, that vertical distance falls to about 0.10 eV.", "Holes, whose edge lies at the zone-boundary point k = (0.5, 0.5, 0): 40.8 mₑ along b, 70 along a and 230 normal to the ab plane, with a harmonic mean of 69. Their density-of-states mass, with all bands and valleys, is 21.3 mₑ. At the edge's own wavevector, the next band of its spin lies 0.04 eV lower. Among the states within 0.1 eV of the edge, that vertical distance falls to about 0.01 eV.", "The remaining notes are on the crystal's structure and ground state.", "The magnetic order is undecided, since the lowest states are too close to rank with confidence.", "The gap depends on the order: in r²SCAN+U+rVV10 and on the same k-points, another state, with a net moment of 3.0 μB per formula unit, has a gap that is 0.13 eV narrower."], "on_the_method": {"known_error": "We have no test on magnets or on bands as narrow as its electrons' and holes', whose masses depend strongly on the functional and the U, and whose real carriers often hop as small polarons."}}, "run_times": {"this_property": ["r²SCAN+U+rVV10 single point with band energies, 5 runs (18 atoms, 72 k-points, spin-polarised): from 33 s (bands at 1 k-point) to 3.3 min (bands at 320 k-points) on 16 vCPUs, summing to 7.7 min.", "BoltzTraP2, band interpolation and Boltzmann transport (18 atoms, 12 bands, 313 irreducible k-points): 3 s on 4 vCPUs (AMD EPYC).", "Together these used 2.0 vCPU-hours."]}}